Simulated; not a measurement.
{"formula": "BiCu(PO4)2", "space_group": "P2_1/m", "property": "phonon spectrum", "method": {"name": "harmonic phonons by finite displacements in r²SCAN", "program": "Our DFT code for the forces and phonopy 4.13 for the interpolation, with our own scripts for the force constants and sums", "known_error": "In our tests of r²SCAN, 11 of 136 crystals with a measured structure had an imaginary mode, and in 7 crystals whose lowest mode was at 20i to 73i cm⁻¹, VASP's lay within 9 cm⁻¹ of it."}, "notes": ["The force constants are from frozen waves at 8 distinct wavevectors, on a superlattice that is at least 9 Å across.", "Its magnetic state has less symmetry than its space group, as has any distortion that comes with it, which can split modes, and where it makes two kinds of one named point, the softer is listed.", "The electrons are smeared by 0.15 eV, which weakens any anomaly that comes from the Fermi surface.", "The zone's boundary is listed only where a wave doubles the cell.", "The k-points can move a metal's low modes far: in our tests a denser mesh raised one by half in one metal, and made a large imaginary one real in another.", "The spectrum is that of this magnetic state, and weak moments that the real metal lacks could hide an instability.", "The dispersion's lines are in the reciprocal axes of the conventional cell, and run from Γ up to the wave that doubles the primitive cell. A point with * is interpolated, which is least sure for the lowest branches, and can make a real mode imaginary. On a superlattice under 10 Å across, a low mode with * can be off by half or more, as one was in our test of HfVGe. The moments make some equivalent directions unlike. Each line is only one of those, and its indices don't say which.", "A negative frequency is an imaginary one.", "Wavevectors q are in the reciprocal axes of the conventional cell.", "The vibrations are calculated without spin–orbit coupling, which can shift them with such heavy atoms.", "The remaining notes are on the crystal's structure and ground state.", "r²SCAN binds monovalent Cu in oxides too weakly against divalent Cu and the metal, by about 0.1 eV for each Cu atom in our test against measurement. So it makes Cu₂O unstable against CuO and Cu, though the real one is stable.", "r²SCAN can choose the wrong magnetic order, or give one to a crystal that really has none."], "caution": "Some of these results are doubtful; see the notes after them.", "values": {"has_imaginary_modes": true, "most_imaginary_frequency_cm-1": -141, "most_imaginary_at": "q = (1/2, 1/2, 1/2)", "highest_frequency_cm-1": 1091, "optical_frequencies_at_gamma_cm-1": [40, 50, 69, 77, 85, 104, 107, 120, 127, 135, 136, 141, 152, 154, 164, 166, 168, 176, 180, 182, 186, 201, 208, 250, 258, 262, 265, 287, 296, 298, 304, 329, 344, 348, 351, 366, 370, 460, 461, 491, 492, 495, 509, 513, 523, 525, 546, 568, 578, 586, 596, 610, 619, 870, 877, 906, 916, 925, 940, 950, 952, 957, 987, 1006, 1011, 1054, 1061, 1080, 1087], "frequencies_at_zone_boundary_cm-1": {"q = (1/2, 1/2, 1/2)": [-141, -130, 53, 55, 66, 67, 77, 78, 107, 110, 112, 114, 139, 141, 149, 149, 152, 155, 159, 160, 186, 187, 189, 190, 195, 195, 223, 227, 252, 255, 271, 272, 304, 306, 339, 339, 344, 345, 371, 371, 448, 449, 479, 480, 497, 498, 522, 522, 529, 529, 568, 568, 591, 591, 616, 616, 860, 861, 874, 877, 909, 910, 942, 943, 986, 992, 1013, 1014, 1068, 1070, 1082, 1086], "q = (1/2, 1/2, 0)": [-140, -128, 41, 42, 69, 70, 93, 94, 110, 110, 125, 127, 130, 130, 145, 146, 156, 160, 168, 168, 185, 185, 187, 189, 195, 195, 204, 205, 257, 260, 265, 265, 296, 298, 338, 339, 359, 360, 370, 371, 449, 450, 480, 480, 498, 498, 521, 522, 528, 528, 565, 565, 598, 598, 612, 612, 861, 861, 873, 875, 910, 910, 942, 943, 986, 992, 1014, 1014, 1070, 1070, 1081, 1085], "q = (0, 1/2, 1/2)": [-102, -94, 45, 45, 75, 75, 77, 80, 101, 102, 117, 118, 135, 137, 146, 146, 155, 155, 167, 168, 172, 174, 181, 181, 193, 194, 248, 251, 252, 253, 273, 274, 296, 297, 332, 332, 359, 360, 372, 373, 448, 448, 490, 490, 495, 496, 526, 527, 529, 529, 565, 565, 596, 596, 606, 607, 871, 871, 878, 879, 910, 911, 943, 945, 980, 986, 1011, 1011, 1061, 1062, 1081, 1085], "q = (0, 1/2, 0)": [-91, -86, 49, 49, 66, 69, 73, 73, 98, 98, 118, 122, 129, 133, 145, 146, 157, 160, 165, 165, 175, 176, 187, 187, 191, 191, 243, 244, 263, 264, 269, 270, 314, 316, 332, 332, 350, 351, 362, 362, 448, 448, 491, 492, 495, 496, 526, 526, 530, 530, 569, 570, 593, 593, 606, 606, 869, 870, 877, 883, 910, 910, 943, 945, 984, 989, 1010, 1010, 1061, 1063, 1080, 1084], "q = (1/2, 0, 0)": [26, 36, 40, 44, 64, 68, 81, 92, 111, 116, 129, 130, 132, 136, 144, 147, 149, 163, 168, 176, 178, 181, 191, 197, 199, 201, 235, 245, 256, 256, 273, 278, 288, 293, 334, 354, 361, 368, 369, 382, 459, 469, 476, 488, 495, 508, 512, 517, 526, 544, 560, 578, 601, 604, 610, 620, 871, 876, 904, 910, 927, 934, 948, 949, 957, 996, 1010, 1015, 1062, 1071, 1081, 1088], "q = (0, 0, 1/2)": [28, 31, 34, 34, 50, 51, 74, 94, 103, 106, 106, 130, 134, 147, 148, 152, 158, 163, 169, 169, 176, 177, 183, 187, 197, 204, 248, 256, 263, 265, 274, 280, 290, 293, 328, 347, 364, 368, 370, 375, 459, 464, 481, 492, 498, 508, 513, 522, 528, 546, 565, 574, 586, 599, 613, 617, 869, 877, 905, 917, 924, 941, 951, 952, 956, 986, 1006, 1011, 1054, 1061, 1080, 1088], "q = (1/2, 0, 1/2)": [28, 32, 42, 43, 50, 66, 72, 85, 101, 106, 126, 129, 134, 139, 145, 149, 163, 164, 166, 169, 184, 185, 187, 189, 201, 206, 232, 248, 255, 261, 282, 290, 294, 298, 334, 352, 354, 354, 368, 382, 459, 465, 483, 485, 495, 508, 512, 516, 528, 544, 560, 582, 592, 605, 615, 620, 871, 876, 903, 914, 924, 936, 948, 949, 959, 994, 1008, 1020, 1063, 1065, 1081, 1091]}, "dispersion_cm-1": {"(ζ, 0, 0)": {"ζ = 0": [0, 0, 0, 40, 50, 69, 77, 85, 104, 107, 120, 127, 135, 136, 141, 152, 154, 164, 166, 168, 176, 180, 182, 186, 201, 208, 250, 258, 262, 265, 287, 296, 298, 304, 329, 344, 348, 351, 366, 370, 460, 461, 491, 492, 495, 509, 513, 523, 525, 546, 568, 578, 586, 596, 610, 619, 869, 877, 906, 916, 925, 940, 950, 952, 957, 987, 1006, 1011, 1054, 1061, 1080, 1087], "ζ = 1/8*": [-20, 14, 20, 40, 59, 69, 77, 79, 105, 108, 120, 128, 135, 139, 141, 150, 157, 163, 168, 172, 174, 177, 182, 192, 199, 207, 248, 258, 260, 263, 285, 293, 297, 300, 330, 347, 350, 354, 365, 373, 459, 462, 490, 492, 494, 509, 513, 521, 526, 546, 566, 580, 589, 597, 610, 620, 870, 877, 905, 916, 926, 940, 950, 952, 957, 989, 1006, 1011, 1056, 1062, 1080, 1087], "ζ = 1/4*": [5, 25, 38, 41, 57, 69, 78, 80, 107, 110, 122, 133, 135, 138, 144, 146, 155, 159, 171, 178, 179, 180, 185, 192, 196, 203, 243, 254, 258, 260, 283, 284, 291, 296, 332, 351, 354, 360, 366, 378, 458, 465, 485, 491, 493, 509, 512, 520, 526, 545, 562, 580, 594, 600, 610, 621, 870, 877, 904, 916, 926, 937, 949, 951, 957, 993, 1007, 1012, 1058, 1066, 1081, 1088], "ζ = 1/2": [26, 36, 40, 44, 64, 68, 81, 92, 111, 116, 129, 130, 132, 136, 144, 147, 149, 163, 168, 176, 178, 181, 191, 197, 199, 201, 235, 245, 256, 256, 273, 278, 288, 293, 334, 354, 361, 368, 369, 382, 459, 469, 476, 488, 495, 508, 512, 517, 526, 544, 560, 578, 601, 604, 610, 620, 871, 876, 904, 910, 927, 934, 948, 949, 957, 996, 1010, 1015, 1062, 1071, 1081, 1088]}, "(0, ζ, 0)": {"ζ = 0": [0, 0, 0, 40, 50, 69, 77, 85, 104, 107, 120, 127, 135, 136, 141, 152, 154, 164, 166, 168, 176, 180, 182, 186, 201, 208, 250, 258, 262, 265, 287, 296, 298, 304, 329, 344, 348, 351, 366, 370, 460, 461, 491, 492, 495, 509, 513, 523, 525, 546, 568, 578, 586, 596, 610, 619, 869, 877, 906, 916, 925, 940, 950, 952, 957, 987, 1006, 1011, 1054, 1061, 1080, 1087], "ζ = 1/4*": [-41, 27, 33, 46, 52, 62, 78, 88, 103, 106, 117, 120, 127, 131, 145, 155, 155, 160, 162, 168, 175, 178, 182, 189, 192, 200, 242, 251, 263, 271, 276, 278, 306, 314, 329, 339, 349, 351, 364, 366, 452, 455, 491, 492, 494, 504, 517, 525, 526, 541, 568, 576, 590, 596, 606, 613, 871, 877, 893, 903, 908, 915, 945, 954, 975, 988, 1008, 1011, 1058, 1062, 1080, 1086], "ζ = 11/24*": [-92, -80, 46, 51, 63, 68, 74, 77, 98, 98, 118, 122, 128, 134, 145, 147, 156, 160, 164, 166, 175, 176, 186, 188, 190, 192, 242, 245, 262, 265, 269, 271, 313, 316, 331, 333, 350, 351, 362, 362, 447, 449, 491, 492, 494, 497, 526, 526, 528, 532, 569, 570, 593, 594, 605, 607, 869, 871, 877, 883, 909, 911, 943, 945, 984, 989, 1010, 1010, 1061, 1063, 1080, 1084], "ζ = 1/2": [-91, -86, 49, 49, 66, 69, 73, 73, 98, 98, 118, 122, 129, 133, 145, 146, 157, 160, 165, 165, 175, 176, 187, 187, 191, 191, 243, 244, 263, 264, 269, 270, 314, 316, 332, 332, 350, 351, 362, 362, 448, 448, 491, 492, 495, 496, 526, 526, 530, 530, 569, 570, 593, 593, 606, 606, 869, 870, 877, 883, 910, 910, 943, 945, 984, 989, 1010, 1010, 1061, 1063, 1080, 1084]}, "(0, 0, ζ)": {"ζ = 0": [0, 0, 0, 40, 50, 69, 77, 85, 104, 107, 120, 127, 135, 136, 141, 152, 154, 164, 166, 168, 176, 180, 182, 186, 201, 208, 250, 258, 262, 265, 287, 296, 298, 304, 329, 344, 348, 351, 366, 370, 460, 461, 491, 492, 495, 509, 513, 523, 525, 546, 568, 578, 586, 596, 610, 619, 869, 877, 906, 916, 925, 940, 950, 952, 957, 987, 1006, 1011, 1054, 1061, 1080, 1087], "ζ = 1/4*": [17, 20, 25, 39, 49, 60, 76, 90, 104, 107, 111, 127, 138, 141, 143, 152, 157, 165, 167, 167, 175, 180, 182, 186, 199, 207, 249, 257, 263, 265, 285, 288, 290, 296, 329, 345, 358, 365, 365, 370, 460, 461, 486, 492, 497, 509, 513, 522, 527, 546, 567, 576, 586, 598, 611, 618, 869, 877, 905, 916, 925, 941, 950, 952, 956, 987, 1006, 1011, 1054, 1061, 1080, 1088], "ζ = 1/2": [28, 31, 34, 34, 50, 51, 74, 94, 103, 106, 106, 130, 134, 147, 148, 152, 158, 163, 169, 169, 176, 177, 183, 187, 197, 204, 248, 256, 263, 265, 274, 280, 290, 293, 328, 347, 364, 368, 370, 375, 459, 464, 481, 492, 498, 508, 513, 522, 528, 546, 565, 574, 586, 599, 613, 617, 869, 877, 905, 917, 924, 941, 951, 952, 956, 986, 1006, 1011, 1054, 1061, 1080, 1088]}}, "density_of_states": {"bin_width_cm-1": 100, "percent_of_modes": [10, 24, 11, 9, 7, 12, 3, 0, 4, 9, 8], "percent_imaginary": 1.9}, "mean_frequency_cm-1": null, "zero_point_energy_meV_per_atom": null, "vibrational_entropy_J_per_K_mol_atoms": null, "isochoric_heat_capacity_J_per_K_mol_atoms": null}, "structure": {"cell": {"a": 4.942, "b": 6.312, "c": 9.991, "beta": 96.9}, "sites": [["Bi", "2e", 0.0947, 0.25, 0.3006], ["Cu", "2e", 0.3467, 0.25, 0.7996], ["P", "2e", 0.5982, 0.25, 0.0962], ["P", "2e", 0.829, 0.25, 0.5947], ["O", "2e", 0.1383, 0.25, 0.6278], ["O", "2e", 0.2967, 0.25, 0.1173], ["O", "2e", 0.6201, 0.25, 0.9463], ["O", "2e", 0.7624, 0.25, 0.4407], ["O", "4f", 0.3063, 0.56, 0.3415], ["O", "4f", 0.2413, 0.5597, 0.8303]], "relaxed_in": "r²SCAN", "starting_structure": "a calculated one from the Materials Project"}, "ground_state": {"method": "r²SCAN", "program": "our DFT code", "energy_above_hull_meV_per_atom": 109, "magnetic_order": "antiferromagnetic"}, "notes_on_the_results": {"notes": ["The imaginary modes weren't calculated again with more k-points, although too few can make one where the bands are steep.", "There are imaginary modes at 4 of the 8 wavevectors that were calculated. The lowest calculated mode is 141i cm⁻¹ at q = (1/2, 1/2, 1/2). It has 76% of its kinetic energy on O and 11% on Bi. O moves furthest. So in r²SCAN the crystal would distort at 0 K, but that functional can invent such a mode in a magnetic metal. In our test it gave a stable ferromagnet (hcp Co) a mode of about 250i cm⁻¹ in two codes, where PBEsol has a real one at 266 cm⁻¹.", "The sums over the modes don't count as values, since they need every mode to be real. With every imaginary mode, which is 1.9% of all, taken as a real one of the same size, the sums over the zone give a mean frequency of 439 cm⁻¹, a zero-point energy of 81.7 meV per atom, and at 298 K an entropy of 20.1 and a heat capacity of 17.2 J/(K·mol of atoms). The lowest gap in the spectrum runs from 316 to 328 cm⁻¹.", "It's calculated as a metal, without LO–TO splitting, so if the real crystal has a gap, the top of each band of modes may be too low.", "The forces are those of its calculated antiferromagnetic order at 0 K.", "The remaining notes are on the crystal's structure and ground state.", "In its magnetic order, a distortion strains the crystal by up to 0.2% and shifts atoms by up to 0.05 Å, which is averaged out in the structure that is given.", "The ground state's band edges weren't searched for again with spin–orbit coupling, so its gap with that may be too wide.", "Without a U, the gap in r²SCAN of a compound with moments on an open d shell can be several times too narrow."]}, "run_times": {"this_property": ["Our DFT code, r²SCAN single point, 334 runs (spin-polarised): from 52 s (48 atoms, 64 k-points) to 6.8 min (96 atoms, 32 k-points) on 16 vCPUs, summing to 17 h.", "phonopy, phonon spectrum and thermal properties from given force constants (24 atoms): 5 s on 4 vCPUs (Intel Xeon).", "phonopy, phonon density of states from given force constants (24 atoms): 3 s on 4 vCPUs (Intel Xeon).", "phonopy, phonon dispersion from given force constants (24 atoms): 2 s on 4 vCPUs (Intel Xeon).", "Together these used 273 vCPU-hours."]}}